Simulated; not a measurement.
{"material": "Hf0.5Zr0.5O2 with Na on 6.25% of the cation sites and compensating vacancies on 4.69% of the O sites, stress-free", "wanted": "its permittivity, stiffness and piezoelectric constants", "series": ["Hf0.5Zr0.5O2 with 2 X on cation sites and 3 anion vacancies, in a cell of 32 formula units, stress-free: the element X changes", "Fluorite oxides with 2 Na on cation sites and 3 anion vacancies, in a cell of 32 formula units, stress-free: the host changes"], "method": "Plane-wave PAW DFT in our DFT code, at 0 K, in a neutral periodic cell of 32 formula units, Hf15Zr15Na2O61, with a smooth cutoff centred at 570 eV (510 in HSE06). Structures were searched with the learned potential PET-MAD, and relaxed on the forces of r²SCAN+rVV10. The cations are in one fixed quasi-random arrangement. Vacancies and guest anions are on the lowest sites that a search of each stress-free phase found. The search for the tetragonal phase leans against forms in which Hf and Zr lose their eighth bond, so such a form can lie lower. The cell's edges are relaxed and its angles held, but for the monoclinic one. Values in r²SCAN, PBEsol, LDA and HSE06 are each relaxed again in that functional, on its own lattice. Gaps are between the last filled and the first empty level on four k-points that include Γ, after a search for lower electronic states. Optical permittivities and Born charges are by perturbation theory, on k-points that our DFT code refines. The ions' harmonic response, the stiffness and the Berry phases are by finite differences on the k-point (¼, ¼, ¼), and in HSE06 on those four points.", "definitions": "Permittivities are relative and at fixed strain, stiffnesses are at fixed field, and piezoelectric constants are the proper ones. All are those of one domain, with no part from moving walls, hopping defects or a change of phase. Axes 1, 2 and 3 are x, y and z, which lie along or near each cell's a, b and c. In the polar phase a is the long axis, and c points along the polarisation as counted from the fluorite structure. The tetragonal phase has a cell like the fluorite's, and its fourfold axis is that of its largest shift, which is usually a. d33f is along c, with the plane across it clamped. A mean is a third of the trace. The effective polar frequency is that at which one vibration with all the Born charges' strength would give the ions' part of the permittivity. The shifts are means along axis 3, for a field or a strain along it, and linearity is tested only there. Coordinations are Hoppe's effective ones.", "known_errors": ["Mean errors of r²SCAN+rVV10 against measurements at room temperature, with marks that were set beforehand: monoclinic and polar fluorites' static permittivity, 17% on 4 values (mark 25%); bulk yttria-stabilised zirconia's static permittivity, 21% on 4 values (mark 20%) and 44% on 1 change with doping, which misses; doped tetragonal and cubic films' static permittivity, 41% on 6 values (mark 25%), which misses; yttria-stabilised zirconia's optical permittivity, 9% on 1 value (mark 10%).", "For HfO2 and its alloys alone, the sizes were off by these amounts: static permittivity −31 to +145% (8 values).", "For ZrO2 and its alloys alone, the sizes were off by these amounts: static permittivity −11 to +27% (6 values); optical permittivity +9% (1 value).", "Laboratories differ by up to about half on these permittivities. Stiffnesses, piezoelectric constants, strained films and uncompensated vacancies weren't checked against measurements.", "Against denser k-meshes, in one or two doped cells, the semilocal permittivities, stiffnesses and e33 moved by 0.2% at most, and the shears' e by under 2%, but the one k-point splits tetragonal HfO2's two equal principal values by up to 6%.", "In 16 polar cells VASP, along our DFT code's patterns of shifts, differed on average by 2.9% in the ions' part of ε33, 3.7% in e33 and 0.6% in C33.", "In 3 doped hafnias, the standard deviation between two or three quasi-random arrangements was 0 to 2% in the monoclinic phase's mean static permittivity, 1 to 5% in the polar one's, 18 to 39% in the tetragonal one's and 7 to 43% in e33.", "In 5 doped zirconias, the standard deviation between two or three quasi-random arrangements was 0 to 1% in the monoclinic phase's mean static permittivity, 1 to 10% in the polar one's, 2 to 7% in the tetragonal one's and 3 to 32% in e33."], "doubts": ["Some of these results are doubtful; see the notes after them."], "phases": {"polar orthorhombic (Pca2₁)": {"mean_static_permittivity": {"r²SCAN+rVV10": 27.1, "r²SCAN": 27.0, "PBEsol": 27.0, "HSE06": 26.3}, "static_permittivity_11_22_33": {"r²SCAN+rVV10": [20.9, 23.8, 36.6], "r²SCAN": [21.7, 24.5, 34.8], "PBEsol": [22.0, 25.4, 33.5], "HSE06": [21.4, 23.7, 33.9]}, "mean_optical_permittivity": {"r²SCAN+rVV10": 4.7, "r²SCAN": 4.68, "PBEsol": 5.11, "HSE06": 4.37}, "e33_C_per_m2": {"r²SCAN+rVV10": -0.56, "r²SCAN": -0.47, "PBEsol": -0.66, "HSE06": -0.37}, "e31_C_per_m2": {"r²SCAN+rVV10": 1.24, "r²SCAN": 0.66, "PBEsol": 0.43, "HSE06": 0.76}, "e32_C_per_m2": {"r²SCAN+rVV10": -1.56, "r²SCAN": -1.58, "PBEsol": -1.38, "HSE06": -1.55}, "e15_C_per_m2": {"r²SCAN+rVV10": 0.26, "r²SCAN": 0.26, "PBEsol": 0.19, "HSE06": 0.32}, "e24_C_per_m2": {"r²SCAN+rVV10": 0.72, "r²SCAN": 0.75, "PBEsol": 0.69, "HSE06": 0.72}, "d33_pm_per_V": {"r²SCAN+rVV10": -1.3, "r²SCAN": -0.5, "PBEsol": -1.3, "HSE06": -0.2}, "d31_pm_per_V": {"r²SCAN+rVV10": 8.6, "r²SCAN": 6.5, "PBEsol": 4.4, "HSE06": 8.1}, "d32_pm_per_V": {"r²SCAN+rVV10": -7.0, "r²SCAN": -6.7, "PBEsol": -5.2, "HSE06": -7.2}, "d15_pm_per_V": {"r²SCAN+rVV10": 4.1, "r²SCAN": 5.0, "PBEsol": 3.0, "HSE06": 7.1}, "d24_pm_per_V": {"r²SCAN+rVV10": 12.1, "r²SCAN": 12.6, "PBEsol": 11.8, "HSE06": 12.4}, "d33f_pm_per_V": {"r²SCAN+rVV10": -1.32, "r²SCAN": -1.07, "PBEsol": -1.82, "HSE06": -0.71}, "C11_C22_C33_GPa": {"r²SCAN+rVV10": [290, 366, 381], "r²SCAN": [286, 361, 378], "PBEsol": [294, 349, 362], "HSE06": [277, 368, 383]}, "C23_C13_C12_GPa": {"r²SCAN+rVV10": [128, 106, 139], "r²SCAN": [127, 101, 134], "PBEsol": [123, 105, 132], "HSE06": [127, 96, 132]}, "C44_C55_C66_GPa": {"r²SCAN+rVV10": [65, 65, 85], "r²SCAN": [65, 60, 81], "PBEsol": [62, 62, 81], "HSE06": [67, 58, 79]}, "Hill_bulk_and_shear_moduli_GPa": {"r²SCAN+rVV10": [195, 84], "r²SCAN": [191, 82], "PBEsol": [189, 81], "HSE06": [189, 81]}, "gap_eV": {"r²SCAN+rVV10": 4.15, "r²SCAN": 4.19, "PBEsol": 3.68, "HSE06": 5.34}, "lattice_constants_A": {"r²SCAN+rVV10": [5.22, 5.052, 5.102], "r²SCAN": [5.24, 5.063, 5.115], "PBEsol": [5.215, 5.046, 5.097], "HSE06": [5.233, 5.057, 5.109]}, "no_value": {"LDA": "It relaxed to a structure nearer to the tetragonal phase. It ended 0.38 Å rms from the pure tetragonal phase, with 5 atoms over 0.7 Å from its sites, and 30% of the way to the antipolar phase."}, "what_explains_them_in_r²SCAN+rVV10": {"volume_per_cation_site_A3": 33.64, "density_g_per_cm3": 7.817, "by_element": {"Na": {"coordination": 5.2, "bond_A": 2.295, "bader_charge_e": 0.88, "mean_born_charge_e": 1.12, "shift_against_O_pm_per_MV_per_cm": 10.69, "shift_against_O_pm_per_percent_of_strain": -0.23}, "Hf": {"coordination": 6.4, "bond_A": 2.119, "bader_charge_e": 2.72, "mean_born_charge_e": 5.12, "shift_against_O_pm_per_MV_per_cm": 10.5, "shift_against_O_pm_per_percent_of_strain": -0.72}, "Zr": {"coordination": 6.5, "bond_A": 2.137, "bader_charge_e": 2.68, "mean_born_charge_e": 5.27, "shift_against_O_pm_per_MV_per_cm": 9.17, "shift_against_O_pm_per_percent_of_strain": -0.36}, "O": {"coordination": 3.3, "bond_A": 2.132, "bader_charge_e": -1.36, "mean_born_charge_e": -2.59}}, "largest_shear_stress_that_the_held_shape_leaves_GPa": 1.2, "anions'_mean_polar_shift_A": 0.224, "vacancies'_and_guest_anions'_sites": [{"what": "anion vacancy", "bonded_sites": ["Hf", "Hf", "Na"], "nearest_dopant_A": 2.2, "nearest_vacancy_A": 3.0}, {"what": "anion vacancy", "bonded_sites": ["Hf", "Na", "Zr"], "nearest_dopant_A": 2.0, "nearest_vacancy_A": 3.0}, {"what": "anion vacancy", "bonded_sites": ["Hf", "Na", "Zr"], "nearest_dopant_A": 2.0, "nearest_vacancy_A": 6.9}], "effective_polar_frequency_per_cm": 267, "ions'_part_of_the_permittivity_33": {"linear": 31.9, "between fields of ±1 MV/cm": 201.4}, "with_the_ions_clamped": {"e33_C_per_m2": 0.47, "C33_GPa": 431}, "ions'_part_of_e33_C_per_m2": {"linear": -1.03, "between strains of ±0.5%": -1.03}}}, "tetragonal (P4₂/nmc)": {"mean_static_permittivity": {"r²SCAN+rVV10": 32.1, "r²SCAN": 26.8, "PBEsol": 30.0, "LDA": 28.6, "HSE06": 28.0}, "static_permittivity's_principal_values": {"r²SCAN+rVV10": [28.0, 28.5, 39.9], "r²SCAN": [23.7, 27.5, 29.2], "PBEsol": [27.8, 29.7, 32.5], "LDA": [26.1, 28.5, 31.0], "HSE06": [26.3, 27.7, 30.0]}, "mean_optical_permittivity": {"r²SCAN+rVV10": 4.75, "r²SCAN": 4.71, "PBEsol": 5.16, "LDA": 5.17, "HSE06": 4.42}, "Hill_bulk_and_shear_moduli_GPa": {"r²SCAN+rVV10": [192, 69]}, "gap_eV": {"r²SCAN+rVV10": 4.4, "r²SCAN": 4.44, "PBEsol": 3.86, "LDA": 3.86, "HSE06": 5.56}, "lattice_constants_A": {"r²SCAN+rVV10": [5.093, 5.096, 5.121], "r²SCAN": [5.106, 5.108, 5.14], "PBEsol": [5.088, 5.094, 5.108], "LDA": [5.043, 5.052, 5.06], "HSE06": [5.099, 5.105, 5.122]}, "share_of_Hf_and_Zr_with_eight_bonds_of_those_that_vacancies_allow": {"r²SCAN+rVV10": 0.53, "r²SCAN": 0.27, "PBEsol": 0.48, "LDA": 0.59, "HSE06": 0.43}, "what_explains_them_in_r²SCAN+rVV10": {"volume_per_cation_site_A3": 33.23, "density_g_per_cm3": 7.914, "by_element": {"Na": {"coordination": 5.9, "bond_A": 2.372, "bader_charge_e": 0.88, "mean_born_charge_e": 1.14, "shift_against_O_pm_per_MV_per_cm": 4.03}, "Hf": {"coordination": 6.5, "bond_A": 2.125, "bader_charge_e": 2.73, "mean_born_charge_e": 5.21, "shift_against_O_pm_per_MV_per_cm": 2.84}, "Zr": {"coordination": 6.8, "bond_A": 2.154, "bader_charge_e": 2.69, "mean_born_charge_e": 5.34, "shift_against_O_pm_per_MV_per_cm": 1.41}, "O": {"coordination": 3.4, "bond_A": 2.145, "bader_charge_e": -1.36, "mean_born_charge_e": -2.63}}, "largest_shear_stress_that_the_held_shape_leaves_GPa": 0.7, "anions'_mean_tetragonal_shift_along_a_b_c_A": [0.07, 0.1, 0.15], "vacancies'_and_guest_anions'_sites": [{"what": "anion vacancy", "bonded_sites": ["Na", "Zr", "Zr", "Zr"], "nearest_dopant_A": 2.1, "nearest_vacancy_A": 3.3}, {"what": "anion vacancy", "bonded_sites": ["Hf", "Hf", "Hf", "Na"], "nearest_dopant_A": 2.1, "nearest_vacancy_A": 3.3}, {"what": "anion vacancy", "bonded_sites": ["Hf", "Hf", "Hf", "Na"], "nearest_dopant_A": 2.1, "nearest_vacancy_A": 3.3}], "effective_polar_frequency_per_cm": 245, "ions'_part_of_the_permittivity_33": {"linear": 29.6, "between fields of ±1 MV/cm": 46.7}}}, "monoclinic (P2₁/c)": {"mean_static_permittivity": {"r²SCAN+rVV10": 17.5, "r²SCAN": 18.0, "PBEsol": 18.5, "LDA": 17.4, "HSE06": 17.4}, "static_permittivity's_principal_values": {"r²SCAN+rVV10": [15.0, 18.4, 19.2], "r²SCAN": [15.5, 18.9, 19.6], "PBEsol": [15.8, 19.4, 20.2], "LDA": [14.8, 18.3, 19.2], "HSE06": [15.3, 18.2, 18.8]}, "mean_optical_permittivity": {"r²SCAN+rVV10": 4.53, "r²SCAN": 4.5, "PBEsol": 4.9, "LDA": 4.91, "HSE06": 4.21}, "Hill_bulk_and_shear_moduli_GPa": {"r²SCAN+rVV10": [192, 87]}, "gap_eV": {"r²SCAN+rVV10": 4.06, "r²SCAN": 4.13, "PBEsol": 3.65, "LDA": 3.59, "HSE06": 5.25}, "lattice_constants_A": {"r²SCAN+rVV10": [5.306, 5.129, 5.19], "r²SCAN": [5.325, 5.145, 5.198], "PBEsol": [5.302, 5.125, 5.187], "LDA": [5.253, 5.083, 5.149], "HSE06": [5.321, 5.146, 5.188]}, "what_explains_them_in_r²SCAN+rVV10": {"angles_deg": [90.0, 90.0, 99.2], "volume_per_cation_site_A3": 34.86, "density_g_per_cm3": 7.543, "by_element": {"Na": {"coordination": 5.2, "bond_A": 2.263, "bader_charge_e": 0.87, "mean_born_charge_e": 1.11, "shift_against_O_pm_per_MV_per_cm": 0.53}, "Hf": {"coordination": 6.5, "bond_A": 2.118, "bader_charge_e": 2.71, "mean_born_charge_e": 5.08, "shift_against_O_pm_per_MV_per_cm": 0.51}, "Zr": {"coordination": 6.4, "bond_A": 2.129, "bader_charge_e": 2.67, "mean_born_charge_e": 5.16, "shift_against_O_pm_per_MV_per_cm": 0.56}, "O": {"coordination": 3.4, "bond_A": 2.129, "bader_charge_e": -1.35, "mean_born_charge_e": -2.55}}, "largest_shear_stress_that_the_held_shape_leaves_GPa": 0.4, "vacancies'_and_guest_anions'_sites": [{"what": "anion vacancy", "bonded_sites": ["Hf", "Na", "Zr"], "nearest_dopant_A": 2.1, "nearest_vacancy_A": 4.7}, {"what": "anion vacancy", "bonded_sites": ["Hf", "Na", "Zr"], "nearest_dopant_A": 2.0, "nearest_vacancy_A": 2.8}, {"what": "anion vacancy", "bonded_sites": ["Hf", "Na", "Zr"], "nearest_dopant_A": 2.1, "nearest_vacancy_A": 2.8}], "effective_polar_frequency_per_cm": 344, "ions'_part_of_the_permittivity_33": {"linear": 13.8, "between fields of ±1 MV/cm": 13.8}}}}, "changes": {"from": "Hf0.5Zr0.5O2, stress-free", "the polar phase's mean static permittivity": {"r²SCAN+rVV10": 4.2, "r²SCAN": 3.4, "PBEsol": 2.8, "HSE06": 3.6, "methods_agree_on_the_sign": "yes"}, "the polar phase's e33, in C/m²": {"r²SCAN+rVV10": 0.96, "r²SCAN": 0.9, "PBEsol": 0.78, "HSE06": 0.98, "methods_agree_on_the_sign": "yes"}, "the polar phase's d33 with its plane clamped, in pm/V": {"r²SCAN+rVV10": 2.56, "r²SCAN": 2.41, "PBEsol": 2.0, "HSE06": 2.61, "methods_agree_on_the_sign": "yes"}, "the tetragonal phase's mean static permittivity": {"r²SCAN+rVV10": -28.1, "r²SCAN": -50.5, "PBEsol": -33.4, "LDA": -17.6, "HSE06": -34.9, "methods_agree_on_the_sign": "yes"}, "the monoclinic phase's mean static permittivity": {"r²SCAN+rVV10": -1.0, "r²SCAN": -0.8, "PBEsol": -0.9, "LDA": -1.1, "HSE06": -0.7, "methods_agree_on_the_sign": "yes"}}, "r²SCAN+rVV10_structure_of_the_polar_phase": {"cell_A": [[10.441, 0.0, 0.0], [0.0, 10.103, 0.0], [0.0, 0.0, 10.205]], "fractional_positions": {"Na": "0.9888 0.0004 0.9884; 0.7606 0.4864 0.7537", "Hf": "0.9779 0.9903 0.5133; 0.0131 0.7587 0.2553; 0.0015 0.4812 0.4957; 0.0136 0.2585 0.7424; 0.7229 0.7766 0.4894; 0.7330 0.2593 0.5036; 0.4994 0.7591 0.7375; 0.5124 0.7556 0.2468; 0.4939 0.4908 0.0031; 0.4894 0.4875 0.5057; 0.5216 0.2611 0.7515; 0.2629 0.9860 0.2500; 0.2331 0.7578 0.0038; 0.2261 0.7581 0.5042; 0.2527 0.2584 0.9868", "Zr": "0.0111 0.7572 0.7622; 0.9866 0.4874 0.9924; 0.9989 0.2531 0.2527; 0.7643 0.9862 0.7479; 0.7739 0.0010 0.2489; 0.7505 0.7676 0.0161; 0.7659 0.4958 0.2541; 0.7398 0.2597 0.0036; 0.4893 0.9890 0.9946; 0.4768 0.9966 0.5019; 0.5165 0.2585 0.2523; 0.2545 0.9873 0.7607; 0.2681 0.4924 0.7479; 0.2635 0.4932 0.2429; 0.2374 0.2489 0.4898", "O": "0.8573 0.8537 0.8714; 0.8709 0.8317 0.6218; 0.8634 0.8634 0.3772; 0.8824 0.8523 0.1355; 0.9212 0.6005 0.8414; 0.9163 0.6039 0.3588; 0.8236 0.5974 0.0853; 0.8859 0.3260 0.8843; 0.8898 0.3673 0.6156; 0.8660 0.3545 0.3741; 0.8871 0.3731 0.1304; 0.9346 0.0785 0.7666; 0.8032 0.0797 0.5592; 0.9350 0.0898 0.3378; 0.8496 0.1236 0.1047; 0.6124 0.8566 0.8709; 0.6202 0.8939 0.6222; 0.6092 0.8948 0.3734; 0.6388 0.9009 0.1227; 0.6000 0.6449 0.5899; 0.6753 0.6617 0.3275; 0.5770 0.6567 0.0746; 0.6156 0.3824 0.8847; 0.6293 0.3835 0.6225; 0.6174 0.3966 0.3775; 0.6370 0.3932 0.1300; 0.6768 0.1395 0.8398; 0.5658 0.1539 0.5789; 0.6788 0.1611 0.3281; 0.5700 0.1523 0.0807; 0.3646 0.8527 0.8744; 0.3735 0.8579 0.6247; 0.3601 0.8510 0.3745; 0.3896 0.8577 0.1219; 0.4519 0.5902 0.8252; 0.3353 0.6040 0.5820; 0.4297 0.5916 0.3220; 0.3246 0.5895 0.0723; 0.3725 0.3602 0.8699; 0.3876 0.3546 0.6228; 0.3650 0.3614 0.3721; 0.3888 0.3548 0.1203; 0.4244 0.0950 0.8271; 0.3101 0.0891 0.5776; 0.4237 0.0957 0.3288; 0.3073 0.0861 0.0704; 0.1222 0.8813 0.8787; 0.1253 0.8913 0.6292; 0.1100 0.8893 0.3836; 0.1412 0.8747 0.1392; 0.1832 0.6503 0.8332; 0.0675 0.6457 0.5887; 0.1748 0.6458 0.3418; 0.0806 0.6329 0.0987; 0.1252 0.3958 0.8668; 0.1453 0.3883 0.6171; 0.1131 0.3893 0.3633; 0.1317 0.3464 0.1136; 0.1681 0.1529 0.8366; 0.0658 0.1633 0.5589; 0.1753 0.1529 0.3091"}}, "notes_on_the_results": {"doubts": ["The polar phase's ions don't respond linearly to fields of ±1 MV/cm in r²SCAN+rVV10, so its linear values may hold only for much smaller ones.", "In every method the tetragonal cell has distorted with the cell's own period, and only 27 to 59% of the Hf and Zr that could have eight bonds keep them. That can halve its permittivity.", "The tetragonal phase's ions don't respond linearly to fields of ±1 MV/cm in r²SCAN+rVV10, so its linear values may hold only for much smaller ones.", "The tetragonal phase's atoms moved further after its cell was relaxed, which leaves a stress of 0.6 GPa in r²SCAN."]}, "run_times": ["one phase's search with PET-MAD, and its r²SCAN+rVV10 relaxations in our DFT code, 6 runs (93 atoms): 1,349 to 10,395 s each on 4 vCPUs (AMD EPYC).", "r²SCAN+rVV10 relaxations and responses to fields and strains, for 3 phases, in our DFT code (93 atoms): 3,599 s on 16 vCPUs (AMD EPYC).", "the phases relaxed again in r²SCAN, in our DFT code, with steps from PET-MAD (93 atoms): 246 s on 8 vCPUs (Intel Xeon).", "r²SCAN relaxations and responses to fields and strains, for 3 phases, in our DFT code (93 atoms): 3,848 s on 16 vCPUs (Intel Xeon).", "the phases relaxed again in PBEsol, in our DFT code, with steps from PET-MAD (93 atoms): 513 s on 8 vCPUs (Intel Xeon).", "PBEsol relaxations and responses to fields and strains, for 3 phases, in our DFT code (93 atoms): 1,527 s on 16 vCPUs (Intel Xeon).", "the phases relaxed again in LDA, in our DFT code, with steps from PET-MAD (93 atoms): 371 s on 8 vCPUs (Intel Xeon).", "LDA relaxations and responses to fields and strains, for 2 phases, in our DFT code (93 atoms): 1,369 s on 16 vCPUs (Intel Xeon).", "HSE06 relaxations and responses to fields and strains, for 3 phases, in our DFT code (93 atoms): 479 s on one H100."]}